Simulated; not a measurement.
{"step": "Al(CH3CH(CH2)CH3)2Cl* → Al(CH3CH(CH2)CH3)Cl* + CH3CH(CH2)CH3*", "abbreviations": {"CH3CH(CH2)CH3": "isobutyl, C4H9"}, "face": "Al₃Ta(110)", "about": "Part of a network of reactions for the thermal atomic layer deposition of Al3Ta on itself. The slab was cut from the crystal at rev-vdW-DF2's lattice (a = 3.846, c = 8.550 Å), and is 8.1 Å thick, with its lowest 57% of atoms held and Al outermost. In rev-vdW-DF2 it had the lowest surface energy of 23 endings of 9 low-index faces that aren't polar, each in its smallest cell, at chemical potentials midway between those of the film's equilibria with its two neighbouring solids. In rev-vdW-DF2's tests of this slab with Cl, CO and an adatom, a finer k-mesh than the energies' moved an energy of adsorption by up to 0.01 eV (0.7%), a wider cell (where the site was the same) by 0.01 eV (0.6%), and more held layers by 0.04 eV (2.3%), where the percentages are of those energies' mean size.", "method": "Plane-wave PAW DFT in our DFT code. rev-vdW-DF2 made the structures and vibrations, from starts that learned potentials proposed, and r²SCAN+rVV10, optB88-vdW and RPBE are single points on those structures. optB88-vdW is close kin to rev-vdW-DF2, so their agreement shows little, and RPBE has no dispersion, so it binds large fragments too weakly. A star marks what is adsorbed. Each fragment is alone in its cell on a clean face, where a film that grows is crowded and rough. Energies are electronic, with no zero-point energy unless they say so. The slab is Al88Ta24, with its lowest 64 atoms held, in a cell of 1.86 nm² by 27.5 Å, with a dipole correction. Its k-mesh is 2×2 shifted for structures and 3×3 shifted for energies, which are extrapolated from a Gaussian smearing of 0.2 eV. Each energy had a search for lower electronic states. rev-vdW-DF2's also tested for a magnet, and the other methods have spin only where it found one. Wavenumbers are with the slab held still, so by the reduced mass the stretch of a bond to one of its atoms is too low, by up to about half where that atom is much the lighter. Reactants and products are each at their lowest found, and apart, from runs that aren't among those timed here. Free molecules and solids were relaxed in rev-vdW-DF2 too, in cells and meshes of their own, and each method has one cutoff for them and the slab. Atoms count as bonded within 1.22 times the sum of their covalent radii plus 0.1 Å, and hollows of different stacking aren't told apart.", "search": "The learned potential PET-MAD began 18 scans and 40 guesses with the bonds half made, and refined the lowest, which it also tried at 24 other places. Another learned potential climbed from 32 copies of the lowest tops. DFT tried 3 of the lowest paths, and a lower one may exist. Moves between sites and conformers are taken to be faster than the step. One calculator jumped between all these structures, which is the likely cause of any warning on its trajectory's energy.", "known_errors": ["Against 15 barriers of small molecules on Ru, Rh, Ir and NiAl, derived from measurements (three are those of functionals that match molecular beams, one of them RPBE), the mean absolute error was 0.41 eV (46% of the mean size) in rev-vdW-DF2, 0.50 (55%) in r²SCAN+rVV10, 0.35 (39%) in optB88-vdW and 0.16 (18%) in RPBE. On average rev-vdW-DF2 put the 7 from the gas 0.56 eV (77%) too low, the 5 splittings on the surface 0.29 eV (31%) too low and the 3 recombinations 0.28 eV (22%) too high. In rev-vdW-DF2, 29 differences between them of over 0.2 eV (0.87 on average) were 58% off, and 86% had the right sign. So rev-vdW-DF2 missed our pass mark (0.2 eV and 25%, with differences under 50% off and 85% right in sign). RPBE met it. Trends between faces are barely tested. No measured case had a halogen, a precursor or a large ligand, or was on Mo or a silicide.", "In all 26 whole reactions that were checked against tabulated enthalpies (of metal halides, carbonyls and RuO₄), all four methods put the way from the gaseous precursor to the film too far uphill, by a mean 1.6 to 1.9 eV a molecule (47% to 57% of the mean size). Their spread doesn't show this error, and how it's shared among the steps is unknown.", "A random 162 steps were searched again on PET-MAD alone, about three times as hard and from another seed. In rev-vdW-DF2 its top was over 0.1 eV lower (about 14% of a typical barrier) in 24, and that much higher in 11. Only 10 of the lower ones were converged saddles that lead to the products, and those were at most 0.5 eV lower.", "As a test of the program alone, VASP made r²SCAN+rVV10 single points on the same structures for 1099 steps of smaller fragments without spin. Its barriers differed from our DFT code's by a mean 0.004 eV (0.6% of their mean size), and by at most 0.03."], "outcome": "The top is a saddle that was converged on DFT's forces, with a negative curvature along its mode. DFT relaxations from its two sides gave the structures before and after it. Those could stop at 0.05 eV/Å, so either may be a shelf and no true minimum.", "top_above_the_reactants_eV": {"rev-vdW-DF2": 0.13, "r²SCAN+rVV10": 0.12, "optB88-vdW": 0.12, "RPBE": 0.03, "range": "0.10 eV, of values near zero (0.01 eV without RPBE)"}, "top_above_the_free_molecule_eV": {"rev-vdW-DF2": -1.63, "r²SCAN+rVV10": -1.77, "optB88-vdW": -1.66, "RPBE": -0.21, "range": "1.56 eV, 118% of their mean size (0.14 eV without RPBE)", "signs": "agree"}, "reaction_energy_eV": {"rev-vdW-DF2": 0.14, "r²SCAN+rVV10": 0.24, "optB88-vdW": 0.13, "RPBE": -0.18, "range": "0.42 eV, 243% of their mean size (0.11 eV without RPBE)", "signs": "differ, but only by RPBE's"}, "rates": {"about": "By transition-state theory, at kT/h over the highest in free energy of the top and the two sides, with no tunnelling, diffusion or count of equivalent paths. Where two fragments meet, a constant is per site, and is to be multiplied by both coverages. The adsorbate's atoms vibrate harmonically on a rigid slab, with imaginary modes and those under 50 cm⁻¹ raised to that, which understates the entropy of what is loosely bound.", "°C": [200, 300, 400], "forward": {"rev-vdW-DF2_zero_point_change_to_the_top_eV": 0.02, "rev-vdW-DF2_prefactor_over_the_top_at_300_°C_per_s": "2.6e+12", "log10_rate_constant_per_s": {"rev-vdW-DF2": [10.8, 11.1, 11.3], "r²SCAN+rVV10": [10.9, 11.2, 11.4], "optB88-vdW": [10.9, 11.2, 11.4], "RPBE": [11.8, 12.0, 12.0], "range": [1.0, 0.9, 0.7], "range_without_RPBE": [0.1, 0.1, 0.1]}}, "backward": {"rev-vdW-DF2_zero_point_change_to_the_top_eV": 0.02, "rev-vdW-DF2_prefactor_over_the_top_at_300_°C_per_s": "3.4e+11", "log10_rate_constant_per_s": {"rev-vdW-DF2": [11.4, 11.4, 11.4], "r²SCAN+rVV10": [12.6, 12.4, 12.3], "optB88-vdW": [11.4, 11.4, 11.4], "RPBE": [9.0, 9.5, 9.8], "range": [3.6, 2.9, 2.5], "range_without_RPBE": [1.2, 1.0, 0.9]}}, "from_the_gas": {"about": "Of an ideal gas that is trapped at every collision, and then either leaves or takes this step, on 15 sites a nm².", "collisions_per_site_and_s_at_10_Pa": [6100.0, 5500.0, 5100.0], "log10_chance_per_collision": {"rev-vdW-DF2": [0.0, 0.0, 0.0], "r²SCAN+rVV10": [0.0, 0.0, 0.0], "optB88-vdW": [0.0, 0.0, 0.0], "RPBE": [-4.8, -5.1, -5.2], "range": [4.8, 5.1, 5.2], "range_without_RPBE": [0.0, 0.0, 0.0]}}}, "in_rev-vdW-DF2": {"apart": {"Al(CH3CH(CH2)CH3)2Cl*": "Al to 2 Al and 1 Ta; C to 1 Al; Cl to 1 Al", "Al(CH3CH(CH2)CH3)Cl*": "Al to 4 Al and 1 Ta; Cl to 1 Al", "CH3CH(CH2)CH3*": "C to 1 Al"}, "along_the_path": {"before": {"eV_against_the_top_on_the_structures_mesh": -0.01, "parting_Al1–C15_Å": 2.23, "bonded": "Al to 3 Al and 1 Ta; C to 1 Al; Cl to 1 Al"}, "top": {"eV_against_the_top_on_the_structures_mesh": 0.0, "parting_Al1–C15_Å": 2.45, "bonded": "Al to 4 Al and 1 Ta; C to 1 Al; Cl to 1 Al"}, "after": {"eV_against_the_top_on_the_structures_mesh": -0.1, "parting_Al1–C15_Å": 3.27, "bonded": "Al to 4 Al and 1 Ta; C to 1 Al; Cl to 1 Al"}}, "at_the_top": {"bonds_to_the_slab_Å": {"Al1–Al(s)": [2.71, 2.95, 3.05, 3.17], "Al1–Ta(s)": [2.77], "C15–Al(s)": [2.16], "Cl28–Al(s)": [2.4]}, "own_bonds_Å": {"Al1–C2": 2.0, "C2–C5": 1.54, "C5–C7": 1.53, "C5–C11": 1.53, "Al1–C15": 2.45, "C15–C18": 1.54, "C18–C20": 1.53, "C18–C24": 1.53, "Al1–Cl28": 2.39}, "bader_charge_e": -0.91, "bader_charges_e": {"Al1": 1.48, "C2": -0.66, "C5": 0.09, "C7": 0.03, "C11": 0.02, "C15": -0.8, "C18": 0.08, "C20": 0.01, "C24": 0.03, "Cl28": -0.87}, "work_function_eV": {"clean": 4.01, "with_it": 3.95}, "d_band_centre_of_the_bonded_atoms_when_clean_eV": 0.47, "largest_move_of_a_slab_atom_Å": 0.22, "wavenumbers_cm-1": "51i 37 41 45 50 77 88 96 113 126 130 151 179 196 212 239 242 242 274 283 301 347 368 382 402 417 490 581 606 650 801 811 895 901 924 926 938 941 988 1002 1044 1052 1141 1146 1156 1159 1185 1192 1295 1297 1305 1318 1339 1343 1359 1362 1372 1385 1420 1429 1434 1435 1445 1446 1450 1451 2836 2862 2896 2906 2906 2915 2918 2923 2929 2931 2957 2973 2984 2990 2992 2997 2998 3002", "structure_Å": "Al1 0.00 0.00 1.53; C2 1.14 -0.88 2.93; H3 1.77 -0.09 3.38; H4 1.85 -1.54 2.38; C5 0.48 -1.71 4.05; H6 -0.35 -1.12 4.48; C7 1.48 -1.97 5.19; H8 1.87 -1.03 5.61; H9 2.35 -2.55 4.81; H10 1.02 -2.55 6.00; C11 -0.08 -3.03 3.53; H12 -0.83 -2.87 2.74; H13 0.73 -3.65 3.12; H14 -0.58 -3.60 4.33; C15 0.50 2.26 2.34; H16 1.49 1.84 2.59; H17 0.74 3.33 2.13; C18 -0.39 2.28 3.60; H19 -0.66 1.25 3.89; C20 -1.69 3.05 3.37; H21 -1.47 4.10 3.11; H22 -2.28 2.61 2.55; H23 -2.32 3.05 4.27; C24 0.39 2.88 4.78; H25 -0.21 2.86 5.70; H26 1.32 2.32 4.97; H27 0.67 3.92 4.57; Cl28 -2.21 -0.36 2.38; Ta(s) -0.06 -0.21 -1.22; Al(s) 0.16 2.36 0.21; Al(s) -0.30 -2.73 -0.05; Al(s) 2.38 0.62 -0.10; Al(s) -2.49 -1.01 0.09"}}, "notes": ["Whatever has over nine atoms other than H is in a wider cell than the rest. Each energy is taken against its own cell's clean slab.", "No barrier was sought between the gas and its adsorbed state.", "In r²SCAN+rVV10 the top lies below the reactants or the products, so the barrier is only the rise to the higher of those."], "doubts": ["Some of these results are doubtful; see the notes after them."], "notes_on_the_results": {"doubts": ["Al(CH3CH(CH2)CH3)2Cl* has a pose 0.11 eV lower in rev-vdW-DF2 that counts as broken, though its Al–C distance is only 2.76 Å, so its energy depends on where a bond is taken to end."]}, "run_times": ["a search for a fragment's poses with the learned potential PET-MAD (140 atoms): 1,239 s on 16 vCPUs (AMD EPYC).", "a search for a step's saddles with the learned potential PET-MAD (140 atoms): 1,190 s on 16 vCPUs (AMD EPYC).", "rev-vdW-DF2 search for a saddle and its ends in our DFT code, with the learned potential PET-MAD choosing the steps, 2 runs (140 atoms): 632 to 1,677 s each on 16 vCPUs (AMD EPYC, Intel Xeon).", "rev-vdW-DF2 relaxation of a slab in our DFT code (112 atoms): 74 s on 16 vCPUs (AMD EPYC).", "rev-vdW-DF2 single point on a slab in our DFT code, with a search for lower electronic states, 3 runs (112 to 140 atoms): 42 to 1,389 s each on 16 vCPUs (AMD EPYC, Intel Xeon).", "r²SCAN+rVV10 single point on a slab in our DFT code, with a search for lower electronic states, 2 runs (112 to 140 atoms): 257 to 300 s each on 16 vCPUs (AMD EPYC).", "optB88-vdW single point on a slab in our DFT code, with a search for lower electronic states, 2 runs (112 to 140 atoms): 103 to 121 s each on 16 vCPUs (AMD EPYC).", "RPBE single point on a slab in our DFT code, with a search for lower electronic states, 2 runs (112 to 140 atoms): 89 to 122 s each on 16 vCPUs (AMD EPYC, Intel Xeon).", "searches for saddles and their ends with a learned potential, and not DFT (140 atoms): 33 s on one shared H100.", "rev-vdW-DF2 force constants of an adsorbate by finite differences in our DFT code, 5 runs (140 atoms): 852 to 3,636 s each on 16 vCPUs (AMD EPYC, Intel Xeon)."]}